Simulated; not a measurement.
{"formula": "ZrFe2", "space_group": "Fd-3m", "property": "relaxed structure and ground state", "method": {"name": "optB88-vdW", "program": "VASP 6.6.1", "in_general": "The crystal is relaxed with density functional theory in VASP, a plane-wave PAW code, using optB88-vdW, a nonlocal van der Waals functional, with spin. DFT starts from a learned potential's guess (PET-MAD or PET-OMat) where that lies near the starting structure, and from the starting structure too where the guess goes far. A few collinear magnetic orders are tried wherever a moment survives, and the relaxation keeps the starting symmetry unless such an order lowers it. All this is at 0 K, for perfectly ordered crystals, without zero-point energy, spin–orbit coupling or a Hubbard U. VASP gives the energies, forces and stresses, and our own optimiser moves the atoms and the cell, with the stress corrected for the finite cutoff.", "caveats": ["This functional's exchange is a GGA's, which makes a magnetic insulator's gap far too narrow, or closes it. In our test rev-vdW-DF2 gave NiCl₂ 1.0 eV, where HSE06 gave 4.2."]}, "notes": ["This functional's exchange is a GGA's, which makes a magnetic insulator's gap far too narrow, or closes it. In our test rev-vdW-DF2 gave NiCl₂ 1.0 eV, where HSE06 gave 4.2."], "values": {"volume_Å3_per_atom": 14.31, "density_g_per_cm3": 7.85, "formation_energy_eV_per_atom": -0.305, "band_gap_eV": 0.0, "magnetic_order": "ferromagnetic", "net_spin_moment_μB_per_formula_unit": 3.0, "largest_atomic_spin_moment_μB": 1.82}, "structure": {"origin_choice": 2, "cell": {"a": 7.003}, "sites": [["Zr", "8a", 0.125, 0.125, 0.125], ["Fe", "16d", 0.5, 0.5, 0.5]], "relaxed_in": "optB88-vdW", "starting_structure": "a measured one from the Crystallography Open Database", "before_relaxation": {"space_group": "Fd-3m", "origin_choice": 2, "cell": {"a": 7.087}, "sites": [["Zr", "8a", 0.125, 0.125, 0.125], ["Fe", "16d", 0.5, 0.5, 0.5]]}}, "measured": ["Measured at an unlisted temperature: a = 7.087 Å (Brückner et al., Physica Status Solidi 23, 475, 1967; COD 1523305). The relaxed volume is 3.5% smaller."], "notes_on_the_results": {"notes": ["Relaxed ZrFe₂: space group Fd-3m, 6 atoms in the primitive cell, 14.31 Å³ per atom, 7.85 g/cm³", "Neighbours: Zr has 12 Fe at 2.90 Å and 4 Zr at 3.03 Å. Fe has 6 Fe at 2.48 Å and 6 Zr at 2.90 Å [icosahedron].", "Formation energy: −0.305 eV per atom, from hcp Zr (space group P6_3/mmc) and ferromagnetic bcc Fe (space group Im-3m).", "Magnetism: ferromagnetic, with a net moment of 3.00 μB per formula unit (μ₀M = 0.815 T). The moments within atomic spheres, whose radii are about 0.4 of each atom's shortest bond and so grow with it, are Zr −0.38, Fe 1.82 μB. The opposed moments on Zr are too small to count in the order's name, and over 0.5 μB they would make it ferrimagnetic.", "This is the lowest state found from 12 collinear starts. On the structure relaxed from parallel spins, rougher runs with fewer k-points give the states these energies in meV per Fe, by the share of Fe–Fe pairs that are opposed: parallel, 0; 1/4 at 2.48 Å and half at 4.29 Å, +62; 1/3 at 2.48 Å and 2/3 at 4.29 Å (1.3 μB on Fe), +106; 2/3 at 2.48 Å and 2/3 at 4.29 Å (1.0 μB on Fe), +128. With each relaxed and with the full k-points, the best other state lies 53 meV per Fe higher. The list leaves out further states, from +156 up.", "Band gap (optB88-vdW): none, so it is a metal. The density of states at the Fermi level, averaged over about 0.1 eV, is 0.76 per eV per atom. Its spin polarisation is 16%, in favour of the minority spin."]}, "run_times": {"this_calculation": ["VASP, optB88-vdW single point, 17 runs: from 39 s (6 atoms, 4×4×4 k-mesh, spin-polarised, light settings) to 6.8 min (12 atoms, 256 k-points, spin-polarised) on 16 vCPUs, summing to 38 min.", "The learned potential PET-OMat, finite-difference Hessian to precondition DFT's relaxation, 3 runs: from 6 s (6 atoms) to 12 s (12 atoms) on 4 vCPUs (Intel Xeon), summing to 26 s.", "VASP, optB88-vdW relaxation, 3 runs (spin-polarised): from 2.2 min (6 atoms, 6×6×6 k-mesh, 3 steps) to 19 min (12 atoms, 108 k-points, 5 steps) on 16 vCPUs (AMD EPYC), summing to 38 min.", "VASP, optB88-vdW single point with band energies (6 atoms, 8×8×8 k-mesh, bands at 68 k-points, spin-polarised): 2.8 min on 16 vCPUs (AMD EPYC).", "Together these used 21 vCPU-hours."]}}